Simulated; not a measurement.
{"material": "amorphous Zr₈₁Sr₁₉ oxide", "nominal_atomic_percent": {"O": 64.41, "Sr": 6.76, "Zr": 28.83}, "how_its_cells_were_made": "The learned potential PET-MAD-S 1.6 cooled 6 melts of about 101 atoms (starting temperature 3700 to 4300 K) at 81 to 260 K/ps, with its pressure corrected to DFT's, to 45% of their starting temperature, and then to 300 K in a few ps. VASP, in r²SCAN+rVV10 without spin, then relaxed each glass's atoms and volume at 0 K. Springs kept the hot anions from pairing. So fast a quench leaves more disorder than a real glass has, and the composition may really crystallise or unmix.", "cell": "Number 1 of 6. One cell's values scatter about the glass's.", "atoms_in_the_cell": {"O": 65, "Sr": 7, "Zr": 29}, "structure": {"method": "A learned potential's quench, last relaxed in r²SCAN+rVV10 by our DFT code.", "cubic_cell_side_angstrom": 11.184, "positions_angstrom": {"O": [[2.17, 8.56, 1.36], [0.5, 7.46, 5.98], [10.93, 9.55, 0.6], [4.49, 9.38, 0.8], [1.47, 10.38, 3.26], [5.28, 3.65, 2.9], [1.72, 5.93, 8.0], [5.58, 5.54, 8.76], [2.63, 4.42, 6.03], [0.09, 4.08, 10.52], [10.94, 1.72, 2.95], [1.03, 10.01, 7.32], [10.6, 0.54, 5.37], [10.66, 7.5, 8.37], [4.99, 2.45, 10.99], [1.92, 1.62, 5.95], [7.12, 8.96, 8.57], [8.34, 1.5, 10.1], [5.76, 1.15, 8.4], [6.87, 7.4, 1.79], [8.36, 9.56, 11.0], [8.94, 4.23, 9.88], [1.4, 8.57, 9.77], [9.89, 10.07, 9.06], [3.5, 7.72, 8.42], [0.12, 4.69, 4.72], [3.02, 0.69, 0.78], [7.73, 6.67, 7.1], [8.52, 4.38, 4.58], [3.58, 10.18, 9.46], [3.09, 3.87, 0.89], [10.92, 1.33, 11.01], [5.47, 7.77, 6.52], [9.96, 5.22, 7.25], [10.22, 1.29, 7.98], [11.07, 6.58, 10.72], [4.3, 9.16, 3.73], [6.19, 10.86, 10.6], [4.7, 0.49, 2.77], [10.95, 4.74, 1.81], [9.1, 9.05, 6.4], [9.73, 7.22, 1.93], [0.73, 6.96, 3.35], [9.08, 6.97, 4.54], [3.28, 6.31, 10.79], [2.87, 1.4, 8.72], [9.81, 9.61, 3.18], [3.05, 7.21, 5.97], [7.16, 1.0, 4.54], [8.51, 6.92, 10.34], [5.1, 5.07, 5.94], [4.7, 2.25, 5.79], [5.61, 10.63, 5.98], [3.54, 4.1, 8.64], [5.59, 7.82, 10.35], [6.88, 8.8, 4.54], [5.94, 4.99, 0.26], [2.75, 2.5, 3.32], [6.34, 6.14, 4.06], [3.38, 5.8, 3.77], [7.34, 3.29, 6.83], [8.35, 4.85, 1.9], [0.46, 3.38, 8.13], [7.22, 10.05, 2.28], [7.93, 11.17, 7.25]], "Sr": [[6.82, 3.29, 9.37], [0.97, 2.75, 1.23], [1.9, 5.98, 1.47], [9.36, 0.25, 1.51], [3.36, 10.92, 6.9], [1.18, 10.96, 9.91], [9.97, 3.0, 6.05]], "Zr": [[3.26, 10.14, 2.16], [3.42, 8.34, 10.43], [3.97, 3.68, 4.6], [8.31, 8.28, 3.1], [9.67, 5.33, 0.29], [4.53, 0.69, 9.94], [10.1, 8.43, 10.3], [6.07, 10.68, 3.87], [3.9, 5.88, 7.5], [10.15, 2.46, 9.64], [0.02, 5.37, 8.84], [6.48, 9.06, 0.53], [6.49, 5.32, 2.14], [1.53, 8.05, 7.79], [9.78, 7.1, 6.51], [4.16, 2.24, 1.73], [1.62, 6.07, 4.95], [2.25, 2.88, 7.51], [4.76, 7.38, 4.71], [0.24, 8.73, 2.37], [6.49, 1.45, 6.4], [10.24, 10.7, 7.03], [9.94, 5.41, 3.42], [4.19, 4.59, 10.54], [7.17, 5.14, 5.81], [6.93, 7.01, 9.11], [7.02, 9.19, 6.58], [7.87, 10.89, 9.36], [0.95, 0.96, 4.2]]}}, "density": {"method": "The volume that VASP's r²SCAN+rVV10 gave after the learned potential's quench.", "known_error": "It was 4% from the measured density (root mean square) in 45 oxide glasses and dense films.", "g_per_cm3": 5.1}, "thermal_conductivity": {"method": "Calculated by the harmonic theory of Allen and Feldman, in r²SCAN+rVV10 without spin, by our plane-wave PAW DFT code. That relaxed the cell's atoms again at its volume, to 0.003 eV/Å, and found its force constants by perturbation theory, at 500 eV and Γ. They were interpolated to 4×4×4 wavevectors, with the long-ranged forces of the Born charges. A mode's diffusivity sums its couplings to the others by the heat flux, and we gave that sum's delta function a Gaussian's standard deviation of 1 meV, which is four spacings of the lower half of the modes. The modes have Bose–Einstein statistics, and the structure is frozen at every temperature. Anharmonicity, the long free paths of sound waves, any electrons' heat and a film's interfaces are left out.", "known_error": "It usually reads low, and it failed its check on films. For about 55 bulk oxide glasses at room temperature, it gave a median 0.8 of the measured value, and 0.65 to 1.1 for eight in ten. About a quarter of those were measured as diffusivities, which we multiplied by our own heat capacities. For 19 oxide and nitride films the median was 0.8 too, but that range was 0.5 to 1.6, and it predicted the changes between one laboratory's films no better than assuming none. In–Zn and In–Ga–Zn oxides read 0.45 to 0.75, and no oxide of Hf or Zr could be checked. Other temperatures are nearly unchecked, and the cold values can be much lower still, as Si₃N₄'s was at 100 K.", "at_300_k_w_per_m_k": 0.88, "along_x_y_and_z_at_300_k_w_per_m_k": [0.868, 0.899, 0.872], "by_temperature_w_per_m_k": {"100 K": 0.457, "150 K": 0.627, "200 K": 0.744, "250 K": 0.824, "300 K": 0.88, "400 K": 0.947, "500 K": 0.983, "600 K": 1.0}}, "dielectric_response": {"method": "Perturbation theory in r²SCAN+rVV10 by our DFT code, on a shifted 2×2×2 mesh, with the ions' part from the harmonic modes at Γ. One soft mode can dominate that part in a cell.", "known_error": "These weren't themselves checked against measurements. In 356 oxide cells both constants were a median 2% above those of a method in VASP, whose static constant erred by about 25% against measured oxides. That one was 1.6 to 1.8 times too high for five of nine films with much La or Zr, and only 0.4 to 0.6 of the four highest measured constants, those of Nb₂O₅, SrTa₂O₆, LaLuO₃ and a bismuth borate.", "electronic_dielectric_constant": 4.23, "static_dielectric_constant": 21.8, "mean_born_charges_e": {"O": -2.52, "Sr": 2.58, "Zr": 5.04}}, "notes_on_the_results": {"remarks": ["1 of the 6 melts showed Bragg peaks at first, and ended amorphous only when cooled again, faster."]}, "run_times": ["r²SCAN+rVV10 relaxation, perturbation theory with a field and Allen–Feldman sums in our DFT code (101 atoms): 695 s on 16 vCPUs (AMD EPYC)."]}